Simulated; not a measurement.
{"formula": "Ca3NiIn3Ge2", "space_group": "P-62m", "property": "relaxed structure and formation energy", "method": {"name": "r²SCAN", "program": "dft", "known_error": "On alloys and other crystals with few anions or none in our tests, it missed measured formation enthalpies by 0.05 eV per atom and volumes by 1.5% on average. Its competing phases and elements may have used any of our builds. Put on one zero, their energies agreed within 0.13 meV per atom in nine of ten, but about one magnetic run in fifty ended in another state."}, "notes": ["A learned potential took the relaxation's first steps, and DFT finished it. No distortion of lower symmetry was looked for, except any that an order of spins or orbitals brings, so the crystal may be unstable against one.", "The hull is built from a list of measured and predicted phases of these elements, in the same method. Most of those were relaxed by a learned potential and then loosely by DFT, which in a few left the potential's cell as it was.", "In our tests the cohesive energies of 22 transition metals missed by 0.4 eV per atom on average, and a compound carries its elements' errors in proportion.", "The states at the Fermi level are averaged over about 0.1 eV.", "Our list of phases has no other structure of this formula, so none was compared."], "values": {"formation_energy_eV_per_atom": -0.572, "energy_above_hull_meV_per_atom": 48, "cohesive_energy_eV_per_atom": 3.45, "band_gap_eV": 0.0, "states_at_fermi_level_per_eV_per_atom": 0.25, "unenhanced_sommerfeld_coefficient_mJ_per_K2_per_mol_of_atoms": 0.59, "density_g_per_cm3": 5.52, "volume_Å3_per_atom": 22.35, "magnetic_order": "none", "dimensions_of_bonding": 3, "is_polar": false, "nearest_neighbours_Å": {"Ni–In": 2.79, "In–Ge": 2.85, "Ca–Ni": 3.03}, "neighbours": {"Ca": "1 Ni at 3.03 Å, 4 Ge at 3.09 Å and 6 In (2 at 3.34 and 4 at 3.41 Å)", "Ni": "6 In at 2.79 Å and 3 Ca at 3.03 Å", "In": "2 Ni at 2.79 Å, 2 Ge at 2.85 Å, 2 In at 3.05 Å and 6 Ca (2 at 3.34 and 4 at 3.41 Å)", "Ge": "3 In at 2.85 Å and 6 Ca at 3.09 Å"}, "shortest_distances_of_other_pairs_Å": {"Ca–Ca": 3.83}, "lowest_mixture_of_other_formulas": [{"formula": "CaIn2", "space_group": "P6_3/mmc", "share_of_atoms": 0.5, "formation_energy_eV_per_atom": -0.594, "structure_is_from": "the Materials Project"}, {"formula": "CaNi2Ge2", "space_group": "I4/mmm", "share_of_atoms": 0.278, "formation_energy_eV_per_atom": -0.557, "structure_is_from": "the Materials Project"}, {"formula": "CaGe", "space_group": "Cmcm", "share_of_atoms": 0.222, "formation_energy_eV_per_atom": -0.757, "structure_is_from": "the Materials Project"}], "energy_above_that_mixture_meV_per_atom": 48}, "structure": {"cell": {"a": 7.332, "c": 4.322}, "sites": [["Ca", "3f", 0.4133, 0, 0], ["Ni", "1a", 0, 0, 0], ["In", "3g", 0.7601, 0, 0.5], ["Ge", "2d", "1/3", "2/3", 0.5]], "relaxed_in": "r²SCAN", "before_relaxation": {"source": "a calculated one from the Alexandria database", "space_group": "P-62m", "cell": {"a": 7.391, "c": 4.366}, "sites": [["Ca", "3f", 0.4135, 0, 0], ["Ni", "1a", 0, 0, 0], ["In", "3g", 0.7597, 0, 0.5], ["Ge", "2d", "1/3", "2/3", 0.5]]}}, "notes_on_the_results": {"notes": ["The formation energy is relative to fcc Ca, ferromagnetic fcc Ni, tetragonal In and diamond Ge.", "No moments survive from a start with parallel spins."]}, "run_times": {"relaxation_and_ground_state": ["The learned potential PET-OMat, first guess at the structure, which DFT may not use (9 atoms): 6 s on 4 vCPUs (AMD EPYC).", "r²SCAN single point, 4 runs (9 atoms): from 11 s (200 k-points, light settings) to 26 s (588 k-points) on 4 vCPUs (AMD EPYC), summing to 72 s.", "r²SCAN relaxation (9 atoms, 225 k-points, 4 steps): 23 s on 4 vCPUs (AMD EPYC).", "r²SCAN relaxation (9 atoms, 588 k-points, 4 steps): 14 s on 16 vCPUs (AMD EPYC).", "r²SCAN single point with band energies (9 atoms, 243 k-points, bands at 116 k-points): 14 s on 16 vCPUs (AMD EPYC).", "Together these used 14 vCPU-minutes."]}}